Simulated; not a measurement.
{"formula": "C22H24N4O10", "space_group": "P-1", "property": "effective masses", "method": {"name": "r²SCAN+rVV10 without spin–orbit coupling or phonons, as the bare bands' conductivity masses, averaged over each edge's carriers at 300 K", "program": "The DFT code and BoltzTraP2 26.3.1"}, "notes": ["A carrier's mass is the harmonic mean over directions.", "The distance to the next band is the least at one k-point, among the states within 0.1 eV of the edge.", "A density-of-states mass gives the effective density of states at 300 K, and can lie under the conductivity mass where a band isn't parabolic.", "Values are capped at 50 mₑ. A heavier mass is only rough, and the interpolation's noise can make it far too light.", "Coordinates of k are in the reciprocal axes of the conventional cell.", "The remaining notes are on the crystal's structure and ground state.", "In a crystal of molecules, the gap in r²SCAN+rVV10 was typically 35 to 45% narrower than by G₀W₀ in our tests."], "caution": "Some of these results are doubtful; see the notes after them.", "values": {"electron_mass_mₑ": 1.9, "electron_masses_by_direction_mₑ": {"at 16° from [1−10]": 0.74, "at 13° from [110]": 3.9, "normal to the ab plane": "over 50"}, "electron_density_of_states_mass_mₑ": 3.0, "effective_density_of_conduction_states_at_300_K_per_cm3": 1.3e+20, "conduction_bottom_at": "zone-boundary point k = (0.5, 0, 0.5)", "distance_to_the_next_conduction_band_eV": 0.85, "hole_mass_mₑ": 18, "hole_masses_by_direction_mₑ": {"at 2° from a": 6.3, "at 6° from the normal to the ac plane": "over 50", "normal to the ab plane": "over 50"}, "hole_density_of_states_mass_mₑ": 15, "effective_density_of_valence_states_at_300_K_per_cm3": 1.5e+21, "valence_top_at": "near k = (0.2, −0.2, 0.17)", "distance_to_the_next_valence_band_eV": 0.31}, "structure": {"cell": {"a": 6.343, "b": 6.691, "c": 13.112, "alpha": 83.9, "beta": 87.13, "gamma": 81.35}, "sites": [["C", "2i", -0.0125, 0.1522, 0.1672], ["C", "2i", 0.0359, 0.2585, 0.9864], ["C", "2i", 0.2454, 0.8662, 0.4601], ["C", "2i", 0.3236, 0.7136, 0.9397], ["C", "2i", 0.3357, 0.2829, 0.7442], ["C", "2i", 0.3118, 0.3533, 0.3621], ["C", "2i", 0.3298, 0.3096, 0.5538], ["C", "2i", 0.3426, 0.8338, 0.3644], ["C", "2i", 0.3583, 0.804, 0.5496], ["C", "2i", 0.4296, 0.2833, 0.4579], ["C", "2i", 0.4439, 0.2524, 0.6428], ["H", "2i", 0.0472, 1.0033, 0.8147], ["H", "2i", 0.044, 0.6772, 0.0846], ["H", "2i", 0.0918, 0.7548, 0.7747], ["H", "2i", 0.0294, 0.4845, 0.3205], ["H", "2i", 0.1589, 0.1536, 0.1665], ["H", "2i", 0.1645, 0.3768, 0.5584], ["H", "2i", 0.2513, 0.8787, 0.2961], ["H", "2i", 0.2811, 0.8247, 0.6239], ["H", "2i", 0.3557, 0.2179, 0.8903], ["H", "2i", 0.3612, 0.6537, 0.0181], ["H", "2i", 0.3849, 0.6011, 0.8871], ["H", "2i", 0.4, 0.8484, 0.9192], ["O", "2i", 0.1061, 0.4155, 0.3818], ["O", "2i", 0.1516, 0.3717, 0.7542], ["O", "2i", 0.2339, 0.2127, 0.988], ["O", "2i", 0.395, 0.355, 0.2765], ["O", "2i", 0.449, 0.2031, 0.8228], ["N", "2i", 0.0332, 0.9653, 0.4586], ["N", "2i", 0.0938, 0.7642, 0.9322]], "relaxed_in": "r²SCAN+rVV10", "starting_structure": "a measured one from the Crystallography Open Database"}, "ground_state": {"method": "r²SCAN+rVV10", "program": "dft", "energy_above_hull_meV_per_atom": 209, "magnetic_order": "none"}, "notes_on_the_results": {"notes": ["Electrons, whose edge lies at the zone-boundary point k = (0.5, 0, 0.5): 0.74 mₑ at 16° from [1−10], 3.88 at 13° from [110] and 4600 normal to the ab plane, with a harmonic mean of 1.86. Their density-of-states mass, with all bands and valleys, is 3.01 mₑ. At the edge's own wavevector, the next band lies 0.96 eV higher. Among the states within 0.1 eV of the edge, that vertical distance falls to about 0.85 eV.", "Holes, whose edge lies at a point near k = (0.2, −0.2, 0.17): 6.32 mₑ at 2° from a, 170 at 6° from the normal to the ac plane and 6900 normal to the ab plane, with a harmonic mean of 18.3. Their density-of-states mass, with all bands and valleys, is 15.4 mₑ. At the edge's own wavevector, the next band lies 0.48 eV lower. Among the states within 0.1 eV of the edge, that vertical distance falls to about 0.31 eV.", "The remaining notes are on the crystal's structure and ground state.", "Its volume ends 10% smaller and its cell's b ends 7% shorter than in the measured structure from which it began. The calculation leaves out thermal and zero-point expansion."], "on_the_method": {"known_error": "We have no test on crystals of molecules or on bands as narrow as its holes', whose masses depend strongly on the functional, and whose real carriers often hop as small polarons."}}, "run_times": {"this_property": ["r²SCAN+rVV10 single point with band energies, 6 runs (60 atoms, 18 k-points): from 9 s (bands at 1 k-point) to 98 s (bands at 51 k-points) on 16 vCPUs (Intel Xeon), summing to 5.8 min.", "BoltzTraP2, band interpolation and Boltzmann transport (60 atoms, 4 bands, 567 irreducible k-points): 4 s on 4 vCPUs (Intel Xeon).", "Together these used 93 vCPU-minutes."]}}